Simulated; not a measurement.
{"formula": "Mg2HgCdS4", "space_group": "I-42m", "property": "band gap", "method": {"name": "HSE06, without phonons or spin–orbit coupling, but for the values that name the coupling", "program": "dft", "known_error": "In our tests on 150 semiconductors to which it gave 1 to 4 eV, HSE06 missed the measured gap by 0.3 eV on average, and was up to about 1 eV too narrow in ionic ones."}, "notes": ["The change that spin–orbit coupling makes to the gap is from HSE06 made self-consistent with it."], "values": {"band_gap_eV": 2.58, "gap_type": "direct", "valence_top_at": "Γ", "conduction_bottom_at": "Γ", "least_direct_gap_eV": 2.58, "band_gap_with_spin_orbit_eV": 2.56, "least_direct_gap_with_spin_orbit_eV": 2.56}, "structure": {"cell": {"a": 5.798, "c": 11.477}, "sites": [["Mg", "4d", 0, 0.5, 0.25], ["Hg", "2a", 0, 0, 0], ["Cd", "2b", 0, 0, 0.5], ["S", "8i", 0.2479, 0.2479, 0.3674]], "relaxed_in": "r²SCAN", "starting_structure": "a calculated one from the Alexandria database"}, "ground_state": {"method": "r²SCAN", "program": "dft", "energy_above_hull_meV_per_atom": 27, "band_gap_eV": 2.03, "band_gap_with_spin_orbit_eV": 2.02, "magnetic_order": "none"}, "run_times": {"this_property": ["HSE06 single point with band energies (8 atoms, 75 k-points, bands at 1 k-point): 32 s on 16 vCPUs (AMD EPYC).", "HSE06 single point (8 atoms, 16 k-points): 9 s on 16 vCPUs (Intel Xeon).", "HSE06+SOC single point (8 atoms, 16 k-points): 34 s on 16 vCPUs (AMD EPYC).", "Together these used 20 vCPU-minutes."]}}